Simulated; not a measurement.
{"formula": "FeRuS2", "space_group": "P-4m2", "property": "magnetic ordering temperature, exchange couplings and magnons", "method": {"name": "r²SCAN linear response, with a classical Monte Carlo", "program": "The DFT code and UppASD 6.0.2"}, "notes": ["The spins are turned slightly, with all the electrons free to relax, and the energy is mapped on E = −Σ J e·e over pairs of unit vectors, so a positive J favours parallel spins.", "The response is on a k-mesh of 250 points, with 92 empty bands and a smearing of 0.05 eV.", "The Curie–Weiss temperature is much rougher than an ordering temperature, and can have the wrong sign where couplings compete.", "A coupling's neighbours are the number of such pairs that an atom of its first site has, on average.", "The remaining notes are on the crystal's structure and ground state.", "r²SCAN+rVV10 can give a metal moments that are too large, or that the real one lacks, and can choose the wrong order.", "r²SCAN puts the magnetic metals Cr, Fe and Co too low in energy beside many of their compounds, so this crystal's energy above the hull may be too high."], "caution": "Some of these results are doubtful; see the notes after them.", "values": {"neel_temperature_K": 916, "mean_field_temperature_K": 1510, "curie_weiss_temperature_K": -1190, "model_keeps_the_order": true, "magnon_bandwidth_meV": 492, "fastest_magnon_speed_km_per_s": 160, "slowest_magnon_speed_km_per_s": 59, "mean_spins_with_what_they_induce_μB": {"Fe": 1.89}, "chief_couplings": [{"pair": "Fe–Fe", "distance_Å": 3.78, "neighbours": 4, "spins": "opposed", "J_meV": -85.1}, {"pair": "Fe–Fe", "distance_Å": 5.34, "neighbours": 4, "spins": "parallel", "J_meV": 12.2}, {"pair": "Fe–Fe", "distance_Å": 7.25, "neighbours": 8, "spins": "parallel", "J_meV": 0.9}, {"pair": "Fe–Fe", "distance_Å": 7.56, "neighbours": 4, "spins": "parallel", "J_meV": -3.5}]}, "structure": {"cell": {"a": 3.779, "c": 4.896}, "sites": [["Fe", "1a", 0, 0, 0], ["Ru", "1b", 0.5, 0.5, 0], ["S", "2g", 0, 0.5, 0.2572]], "relaxed_in": "r²SCAN+rVV10", "starting_structure": "a calculated one from the Alexandria database"}, "ground_state": {"method": "r²SCAN+rVV10", "program": "dft", "energy_above_hull_meV_per_atom": 190, "magnetic_order": "antiferromagnetic"}, "notes_on_the_results": {"notes": ["In this calculation it is an insulator, with a gap of 0.13 eV. That is judged on a k-mesh, between whose points so narrow a gap may close.", "All of one atom's couplings add up to: Fe +390 meV. In such a sum each counts as positive where it favours this order. The model fades them out between 7 and 14 Å, and each sum is of the faded ones, though the chief couplings are given whole. In the model, parallel spins lie 348 meV per spin above this order, with the structure held.", "In the model this order is stable against every small turn, so no spiral, canting or other order lies lower.", "The magnons are from linear spin-wave theory without anisotropy. The highest magnons lie above this calculation's gap of about 0.13 eV, though the theory assumes that they lie far below the electrons' own excitations. So their bandwidth may be far too high.", "The remaining notes are on the crystal's structure and ground state.", "The ground state's bands, in r²SCAN+rVV10, touch or overlap only slightly, and that functional can close a real gap."]}, "run_times": {"this_property": ["r²SCAN single point (8 atoms, 108 k-points, spin-polarised, light settings): 18 s on 4 vCPUs (Intel Xeon).", "r²SCAN single point with exchange couplings (8 atoms, 250 k-points, spin-polarised): 2.6 min on 16 vCPUs (AMD EPYC).", "UppASD, classical Heisenberg Monte Carlo temperature scan with the model's ground state and spin waves (2 spins and 160 couplings per cell, supercells of some thousands of spins): 18 s on 16 vCPUs (Intel Xeon).", "Together these used 48 vCPU-minutes."]}}